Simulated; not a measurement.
{"formula": "C10H10O2S2", "space_group": "C2/c", "property": "band gap", "method": {"name": "HSE06, without phonons or spin–orbit coupling, but for the values that name the coupling", "program": "dft", "known_error": "In our tests on crystals of molecules or rare-gas atoms, HSE06's gap was 2 to 4.6 eV narrower than our G₀W₀'s and 3.8 narrower than one measured band gap, though 0.3 above one edge of absorption."}, "notes": ["HSE06's band edges were sought on its k-mesh, at points where the ground state's bands lie at or near their edges, and where its own levels pointed to a narrower gap. So a place that symmetry doesn't fix is usually taken from those bands, and is only rough.", "Coordinates of k are in the reciprocal axes of the conventional cell."], "structure": {"cell": {"a": 22.068, "b": 5.265, "c": 9.002, "beta": 111.85}, "sites": [["C", "8f", 0.0325, -0.0043, 0.2417], ["C", "8f", 0.0922, 0.2376, 0.1235], ["C", "8f", 0.0992, 0.4428, 0.0283], ["C", "8f", 0.1465, 0.0845, 0.1815], ["C", "8f", 0.1587, 0.4412, 0.0147], ["H", "8f", 0.0384, 0.1813, 0.6843], ["H", "8f", 0.0608, 0.421, 0.4717], ["H", "8f", 0.0722, 0.0098, 0.359], ["H", "8f", 0.1543, 0.0852, 0.7531], ["H", "8f", 0.1774, 0.4263, 0.4505], ["O", "8f", 0.0351, 0.2081, 0.1455], ["S", "8f", 0.2061, 0.1931, 0.1178]], "relaxed_in": "r²SCAN+rVV10", "starting_structure": "a measured one from the Crystallography Open Database"}, "values": {"band_gap_eV": 4.55, "gap_type": "indirect", "valence_top_at": "near k = (0.22, 0, 0.4)", "conduction_bottom_at": "zone-boundary point k = (1, 0, 0)", "least_direct_gap_eV": 4.6, "least_direct_gap_at": "near k = (0.46, 0, 0.18)", "band_gap_with_spin_orbit_eV": 4.55}, "ground_state": {"method": "r²SCAN+rVV10", "program": "dft", "energy_above_hull_meV_per_atom": 240, "band_gap_eV": 3.7, "magnetic_order": "none"}, "notes_on_the_results": {"notes": ["Spin–orbit coupling doesn't change the gap in r²SCAN on this structure, and so is taken not to change HSE06's."]}, "run_times": {"this_property": ["HSE06 single point with band energies (48 atoms, 15 k-points, bands at 8 k-points): 25 s on 16 vCPUs (AMD EPYC).", "r²SCAN single point, 2 runs (48 atoms): 3 s (24 k-points) and 11 s (80 k-points) on 16 vCPUs (AMD EPYC).", "r²SCAN single point with band energies, 3 runs (48 atoms, 24 k-points): from 7 s (bands at 38 k-points) to 12 s (bands at 75 k-points) on 16 vCPUs (AMD EPYC), summing to 27 s.", "r²SCAN+SOC single point with band energies (48 atoms, 24 k-points, with a search for the band edges over many further k-points): 17 s on 16 vCPUs (AMD EPYC).", "Together these used 22 vCPU-minutes.", "Of these, the runs added for a study of the band edges with spin–orbit coupling (methods run: r²SCAN, r²SCAN+SOC) used 15 vCPU-minutes.", "A calculation may also rest on runs that weren't added for it."]}}